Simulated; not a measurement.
{"material": "amorphous B₀.₉Dy₀.₁O₁.₅ on 4H-SiC", "family": "amorphous insulators on GaN and silicon carbide", "design": {"channel": "4H-SiC", "host": "B", "guest": "Dy", "share": 0.1, "nitrogen": 0}, "what": "one periodic stack of amorphous B₀.₉Dy₀.₁O₁.₅ and 4H-SiC(0001), with two interfaces", "formula": "Dy5B43C120H24O84Si120", "method": "Quenched from the melt with the learned potential PET-MAD, and partly relaxed in r²SCAN (our DFT code) with the channel's inner planes held. The barriers use this stack's line-up, HSE06 edges for the channel, and dielectric-dependent PBE0 edges for the vibrating glass. The channel is two mirrored halves, whose backs are capped with hydrogen and face each other across a gap.", "check_against_measurements": {"summary": "Barriers for holes were compared with 18 photoemission values from three groups, mostly of simple oxides on GaN. A change of insulator within one group's values was 0.63 eV off, against 1.03 eV for predicting no change, but among the metal oxides alone it was hardly better than predicting no change. Barriers for electrons failed the same check (1.6 eV off, no better than no change), and oxynitrides, the interface's own dipole and the other properties are unchecked.", "properties": {"barrier for holes": {"bar": "missed, with an error in a change of 0.63 eV, where 0.5 was allowed and predicting no change gives 1.03", "least_change_taken_as_resolved": "0.65 eV"}}, "failed": {"barrier for electrons": "an error in a change of 1.63 eV, against a bar of 0.50 and 1.60 for predicting no change"}}, "known_limit": "Against 12 measured cases on GaN and SiC, ten of this method's conduction edges were within about 0.8 eV, as often high as low. MgO's was about 3 eV too low, and that of an oxide of Al and Ti 1.5 eV too high. So a change in the barrier for electrons between insulators was no better than predicting none. Where our DFT code holds a lanthanide's 4f shell in the core, it uses pslibrary's PAW files with an added f projector. That projector was set by agreement with VASP, so a repeat in VASP isn't wholly independent.", "caveats": ["The learned potential treated Dy as Y. DFT has Dy with its 4f shell in the core, so the edges leave out any 4f levels.", "By our own rule, a cell is partly crystallised if its cations' strongest Bragg peak is over half a perfect crystal's. Glassy ones have 0.15 to 0.4 of it, and some lie between.", "The hybrid's gaps of these glasses can miss those of real films by about 2 eV either way. Silica's is 9.9 eV against a measured 8.9 (Afanas'ev and Stesmans, 2000), and MgO's barriers on GaN are 2.3 eV for holes and 0.1 for electrons, against a measured 1.2 and 2.8 (Supardan and colleagues, 2019)."], "quench_ps": 13.8, "partly_crystallised": false, "strongest_bragg_peak_of_the_cations": 0.164, "barriers_ev": {"electrons": 3.06, "holes": 3.055}, "r2scan_gap_at_one_k_point_ev": 3.096, "largest_force_left_ev_angstrom": 0.133, "structure_from_learned_potential": {"lattice_angstrom": [[9.228, 5.328, 0.0], [-9.228, 5.328, 0.0], [0.0, 0.0, 45.837]], "sites_fractional": [["Si", 0.006, 0.5021, 0.5976], ["Si", 0.1644, 0.8378, 0.5963], ["Si", 0.9971, 0.0064, 0.5969], ["Si", 0.1723, 0.3354, 0.5972], ["Si", 0.3288, 0.6693, 0.5974], ["Si", 0.3334, 0.1749, 0.5979], ["Si", 0.5062, 0.5108, 0.5978], ["Si", 0.6657, 0.8321, 0.5965], ["Si", 0.4999, 0.0052, 0.6005], ["Si", 0.6689, 0.3364, 0.5989], ["Si", 0.8425, 0.6733, 0.5981], ["Si", 0.8342, 0.1659, 0.5969], ["C", 0.1661, 0.6715, 0.583], ["C", 0.334, 0.0056, 0.5854], ["C", 0.1664, 0.1685, 0.5832], ["C", 0.3357, 0.5051, 0.5842], ["C", 0.4982, 0.836, 0.5852], ["C", 0.502, 0.3397, 0.5848], ["C", 0.6737, 0.6697, 0.5836], ["C", 0.8301, 0.9994, 0.5829], ["C", 0.6675, 0.1681, 0.5849], ["C", 0.8381, 0.5036, 0.5853], ["C", 0.001, 0.8407, 0.5836], ["C", 0.0032, 0.3341, 0.5844], ["Si", 0.1665, 0.6674, 0.5424], ["Si", 0.3338, 0.0013, 0.5434], ["Si", 0.1666, 0.1668, 0.5425], ["Si", 0.3337, 0.5008, 0.5429], ["Si", 0.4994, 0.8342, 0.5434], ["Si", 0.5004, 0.3346, 0.5434], ["Si", 0.6682, 0.6668, 0.5427], ["Si", 0.8325, 0.9996, 0.5423], ["Si", 0.6664, 0.1664, 0.5435], ["Si", 0.834, 0.5005, 0.5435], ["Si", 0.9998, 0.8346, 0.5425], ["Si", 0.0005, 0.3334, 0.543], ["C", 0.1667, 0.5, 0.5293], ["C", 0.3333, 0.8333, 0.5293], ["C", 0.1667, 1.0, 0.5293], ["C", 0.3333, 0.3333, 0.5293], ["C", 0.5, 0.6667, 0.5293], ["C", 0.5, 0.1667, 0.5293], ["C", 0.6667, 0.5, 0.5293], ["C", 0.8333, 0.8333, 0.5293], ["C", 0.6667, 1.0, 0.5293], ["C", 0.8333, 0.3333, 0.5293], ["C", 0.0, 0.6667, 0.5293], ["C", 0.0, 0.1667, 0.5293], ["Si", 0.1667, 0.5, 0.488], ["Si", 0.3333, 0.8333, 0.488], ["Si", 0.1667, 1.0, 0.488], ["Si", 0.3333, 0.3333, 0.488], ["Si", 0.5, 0.6667, 0.488], ["Si", 0.5, 0.1667, 0.488], ["Si", 0.6667, 0.5, 0.488], ["Si", 0.8333, 0.8333, 0.488], ["Si", 0.6667, 1.0, 0.488], ["Si", 0.8333, 0.3333, 0.488], ["Si", 0.0, 0.6667, 0.488], ["Si", 0.0, 0.1667, 0.488], ["C", 0.1667, 0.6667, 0.4742], ["C", 0.3333, 0.0, 0.4742], ["C", 0.1667, 0.1667, 0.4742], ["C", 0.3333, 0.5, 0.4742], ["C", 0.5, 0.8333, 0.4742], ["C", 0.5, 0.3333, 0.4742], ["C", 0.6667, 0.6667, 0.4742], ["C", 0.8333, 0.0, 0.4742], ["C", 0.6667, 0.1667, 0.4742], ["C", 0.8333, 0.5, 0.4742], ["C", 0.0, 0.8333, 0.4742], ["C", 0.0, 0.3333, 0.4742], ["Si", 0.1667, 0.6667, 0.4331], ["Si", 0.3333, 0.0, 0.4331], ["Si", 0.1667, 0.1667, 0.4331], ["Si", 0.3333, 0.5, 0.4331], ["Si", 0.5, 0.8333, 0.4331], ["Si", 0.5, 0.3333, 0.4331], ["Si", 0.6667, 0.6667, 0.4331], ["Si", 0.8333, 0.0, 0.4331], ["Si", 0.6667, 0.1667, 0.4331], ["Si", 0.8333, 0.5, 0.4331], ["Si", 0.0, 0.8333, 0.4331], ["Si", 0.0, 0.3333, 0.4331], ["C", 1.0, 0.5, 0.4195], ["C", 0.1667, 0.8333, 0.4195], ["C", 0.0, 0.0, 0.4195], ["C", 0.1667, 0.3333, 0.4195], ["C", 0.3333, 0.6667, 0.4195], ["C", 0.3333, 0.1667, 0.4195], ["C", 0.5, 0.5, 0.4195], ["C", 0.6667, 0.8333, 0.4195], ["C", 0.5, 1.0, 0.4195], ["C", 0.6667, 0.3333, 0.4195], ["C", 0.8333, 0.6667, 0.4195], ["C", 0.8333, 0.1667, 0.4195], ["Si", 1.0, 0.5, 0.3781], ["Si", 0.1667, 0.8333, 0.3781], ["Si", 0.0, 0.0, 0.3781], ["Si", 0.1667, 0.3333, 0.3781], ["Si", 0.3333, 0.6667, 0.3781], ["Si", 0.3333, 0.1667, 0.3781], ["Si", 0.5, 0.5, 0.3781], ["Si", 0.6667, 0.8333, 0.3781], ["Si", 0.5, 1.0, 0.3781], ["Si", 0.6667, 0.3333, 0.3781], ["Si", 0.8333, 0.6667, 0.3781], ["Si", 0.8333, 0.1667, 0.3781], ["C", 0.1667, 0.6667, 0.3644], ["C", 0.3333, 0.0, 0.3644], ["C", 0.1667, 0.1667, 0.3644], ["C", 0.3333, 0.5, 0.3644], ["C", 0.5, 0.8333, 0.3644], ["C", 0.5, 0.3333, 0.3644], ["C", 0.6667, 0.6667, 0.3644], ["C", 0.8333, 0.0, 0.3644], ["C", 0.6667, 0.1667, 0.3644], ["C", 0.8333, 0.5, 0.3644], ["C", 0.0, 0.8333, 0.3644], ["C", 0.0, 0.3333, 0.3644], ["H", 0.1667, 0.6667, 0.341], ["H", 0.3333, 0.0, 0.341], ["H", 0.1667, 0.1667, 0.341], ["H", 0.3333, 0.5, 0.341], ["H", 0.5, 0.8333, 0.341], ["H", 0.5, 0.3333, 0.341], ["H", 0.6667, 0.6667, 0.341], ["H", 0.8333, 0.0, 0.341], ["H", 0.6667, 0.1667, 0.341], ["H", 0.8333, 0.5, 0.341], ["H", 0.0, 0.8333, 0.341], ["H", 0.0, 0.3333, 0.341], ["Si", 0.0066, 0.5106, 0.9982], ["Si", 0.1589, 0.8382, 0.0027], ["Si", 0.9975, 0.9976, 0.0012], ["Si", 0.1723, 0.3356, 0.0002], ["Si", 0.3273, 0.6671, 0.9998], ["Si", 0.3337, 0.1648, 0.0008], ["Si", 0.4969, 0.5018, 0.0005], ["Si", 0.6675, 0.8403, 0.9995], ["Si", 0.4921, 0.0018, 0.0007], ["Si", 0.6659, 0.3356, 0.9981], ["Si", 0.8389, 0.6743, 0.9999], ["Si", 0.8285, 0.1623, 0.999], ["C", 0.1664, 0.6717, 0.0145], ["C", 0.3298, 0.0005, 0.0158], ["C", 0.1667, 0.1671, 0.0134], ["C", 0.333, 0.5036, 0.0146], ["C", 0.4974, 0.8348, 0.0126], ["C", 0.5004, 0.336, 0.0131], ["C", 0.6662, 0.6697, 0.0118], ["C", 0.8328, 0.0022, 0.0144], ["C", 0.6648, 0.1686, 0.0128], ["C", 0.8342, 0.5019, 0.0118], ["C", 0.9951, 0.8346, 0.0171], ["C", 1.0, 0.3351, 0.0105], ["Si", 0.1665, 0.6673, 0.0552], ["Si", 0.3327, 0.0, 0.0559], ["Si", 0.1667, 0.1665, 0.0548], ["Si", 0.3333, 0.5007, 0.0553], ["Si", 0.4993, 0.8334, 0.0545], ["Si", 0.5004, 0.3337, 0.0547], ["Si", 0.6669, 0.6676, 0.0543], ["Si", 0.8332, 0.0002, 0.0551], ["Si", 0.6664, 0.1673, 0.0545], ["Si", 0.8338, 0.5003, 0.0541], ["Si", 0.999, 0.8334, 0.0564], ["Si", 0.9998, 0.3337, 0.0538], ["C", 0.1667, 0.5, 0.0685], ["C", 0.3333, 0.8333, 0.0685], ["C", 0.1667, 1.0, 0.0685], ["C", 0.3333, 0.3333, 0.0685], ["C", 0.5, 0.6667, 0.0685], ["C", 0.5, 0.1667, 0.0685], ["C", 0.6667, 0.5, 0.0685], ["C", 0.8333, 0.8333, 0.0685], ["C", 0.6667, 1.0, 0.0685], ["C", 0.8333, 0.3333, 0.0685], ["C", 0.0, 0.6667, 0.0685], ["C", 0.0, 0.1667, 0.0685], ["Si", 0.1667, 0.5, 0.1099], ["Si", 0.3333, 0.8333, 0.1099], ["Si", 0.1667, 1.0, 0.1099], ["Si", 0.3333, 0.3333, 0.1099], ["Si", 0.5, 0.6667, 0.1099], ["Si", 0.5, 0.1667, 0.1099], ["Si", 0.6667, 0.5, 0.1099], ["Si", 0.8333, 0.8333, 0.1099], ["Si", 0.6667, 1.0, 0.1099], ["Si", 0.8333, 0.3333, 0.1099], ["Si", 0.0, 0.6667, 0.1099], ["Si", 0.0, 0.1667, 0.1099], ["C", 0.1667, 0.6667, 0.1236], ["C", 0.3333, 0.0, 0.1236], ["C", 0.1667, 0.1667, 0.1236], ["C", 0.3333, 0.5, 0.1236], ["C", 0.5, 0.8333, 0.1236], ["C", 0.5, 0.3333, 0.1236], ["C", 0.6667, 0.6667, 0.1236], ["C", 0.8333, 0.0, 0.1236], ["C", 0.6667, 0.1667, 0.1236], ["C", 0.8333, 0.5, 0.1236], ["C", 0.0, 0.8333, 0.1236], ["C", 0.0, 0.3333, 0.1236], ["Si", 0.1667, 0.6667, 0.1648], ["Si", 0.3333, 0.0, 0.1648], ["Si", 0.1667, 0.1667, 0.1648], ["Si", 0.3333, 0.5, 0.1648], ["Si", 0.5, 0.8333, 0.1648], ["Si", 0.5, 0.3333, 0.1648], ["Si", 0.6667, 0.6667, 0.1648], ["Si", 0.8333, 0.0, 0.1648], ["Si", 0.6667, 0.1667, 0.1648], ["Si", 0.8333, 0.5, 0.1648], ["Si", 0.0, 0.8333, 0.1648], ["Si", 0.0, 0.3333, 0.1648], ["C", 1.0, 0.5, 0.1784], ["C", 0.1667, 0.8333, 0.1784], ["C", 0.0, 0.0, 0.1784], ["C", 0.1667, 0.3333, 0.1784], ["C", 0.3333, 0.6667, 0.1784], ["C", 0.3333, 0.1667, 0.1784], ["C", 0.5, 0.5, 0.1784], ["C", 0.6667, 0.8333, 0.1784], ["C", 0.5, 1.0, 0.1784], ["C", 0.6667, 0.3333, 0.1784], ["C", 0.8333, 0.6667, 0.1784], ["C", 0.8333, 0.1667, 0.1784], ["Si", 1.0, 0.5, 0.2197], ["Si", 0.1667, 0.8333, 0.2197], ["Si", 0.0, 0.0, 0.2197], ["Si", 0.1667, 0.3333, 0.2197], ["Si", 0.3333, 0.6667, 0.2197], ["Si", 0.3333, 0.1667, 0.2197], ["Si", 0.5, 0.5, 0.2197], ["Si", 0.6667, 0.8333, 0.2197], ["Si", 0.5, 1.0, 0.2197], ["Si", 0.6667, 0.3333, 0.2197], ["Si", 0.8333, 0.6667, 0.2197], ["Si", 0.8333, 0.1667, 0.2197], ["C", 0.1667, 0.6667, 0.2335], ["C", 0.3333, 0.0, 0.2335], ["C", 0.1667, 0.1667, 0.2335], ["C", 0.3333, 0.5, 0.2335], ["C", 0.5, 0.8333, 0.2335], ["C", 0.5, 0.3333, 0.2335], ["C", 0.6667, 0.6667, 0.2335], ["C", 0.8333, 0.0, 0.2335], ["C", 0.6667, 0.1667, 0.2335], ["C", 0.8333, 0.5, 0.2335], ["C", 0.0, 0.8333, 0.2335], ["C", 0.0, 0.3333, 0.2335], ["H", 0.1667, 0.6667, 0.2568], ["H", 0.3333, 0.0, 0.2568], ["H", 0.1667, 0.1667, 0.2568], ["H", 0.3333, 0.5, 0.2568], ["H", 0.5, 0.8333, 0.2568], ["H", 0.5, 0.3333, 0.2568], ["H", 0.6667, 0.6667, 0.2568], ["H", 0.8333, 0.0, 0.2568], ["H", 0.6667, 0.1667, 0.2568], ["H", 0.8333, 0.5, 0.2568], ["H", 0.0, 0.8333, 0.2568], ["H", 0.0, 0.3333, 0.2568], ["O", 0.167, 0.6284, 0.6759], ["O", 0.2562, 0.267, 0.7777], ["O", 0.3069, 0.0987, 0.8004], ["B", 0.3462, 0.2111, 0.7809], ["O", 0.5915, 0.042, 0.8784], ["B", 0.6387, 0.3587, 0.9337], ["O", 0.1646, 0.3613, 0.8853], ["O", 0.8326, 0.2403, 0.8468], ["B", 0.3621, 0.0864, 0.7175], ["O", 0.2005, 0.7336, 0.9278], ["B", 0.8484, 0.4718, 0.754], ["O", 0.3475, 0.151, 0.9655], ["O", 0.8232, 0.6505, 0.7044], ["O", 0.2737, 0.4919, 0.8289], ["O", 0.757, 0.3193, 0.8053], ["O", 0.5454, 0.2469, 0.9161], ["O", 0.9863, 0.0235, 0.6328], ["B", 0.1827, 0.6097, 0.9456], ["O", 0.2669, 0.0263, 0.74], ["B", 0.5177, 0.6236, 0.7002], ["B", 0.6918, 0.0816, 0.8995], ["B", 0.1919, 0.959, 0.799], ["B", 0.5146, 0.9592, 0.8175], ["B", 0.9581, 0.7663, 0.7029], ["O", 0.6075, 0.4377, 0.6882], ["O", 0.8156, 0.2161, 0.8984], ["O", 0.886, 0.5469, 0.831], ["Dy", 0.5709, 0.5732, 0.9037], ["B", 0.6531, 0.9919, 0.701], ["B", 0.4819, 0.7895, 0.7742], ["O", 0.1932, 0.3288, 0.633], ["Dy", 0.9533, 0.6031, 0.9193], ["O", 0.4858, 0.0077, 0.6357], ["O", 0.589, 0.6987, 0.6759], ["O", 0.8239, 0.4335, 0.6893], ["B", 0.2644, 0.8224, 0.8334], ["O", 0.9895, 0.9717, 0.9661], ["O", 0.2099, 0.3476, 0.9649], ["O", 0.952, 0.1304, 0.6756], ["O", 0.6769, 0.987, 0.9214], ["O", 0.315, 0.9936, 0.9267], ["B", 0.9281, 0.0988, 0.6467], ["O", 0.0361, 0.5065, 0.6328], ["O", 0.1333, 0.4954, 0.9237], ["O", 0.3266, 0.1984, 0.6336], ["O", 0.795, 0.7998, 0.899], ["O", 0.2781, 0.2788, 0.677], ["B", 0.2671, 0.272, 0.6479], ["B", 0.9161, 0.5621, 0.8599], ["O", 0.6568, 0.8105, 0.6319], ["O", 0.379, 0.5117, 0.6986], ["B", 0.9719, 0.0148, 0.8588], ["O", 0.2599, 0.2939, 0.7268], ["O", 0.5181, 0.5465, 0.6332], ["B", 0.8899, 0.2017, 0.6889], ["O", 0.0065, 0.8417, 0.9248], ["O", 0.465, 0.0052, 0.9655], ["O", 0.0253, 0.9961, 0.8857], ["B", 0.7374, 0.8115, 0.8711], ["O", 0.6156, 0.8586, 0.7619], ["O", 0.1718, 0.5792, 0.7939], ["B", 0.2382, 0.3353, 0.7537], ["B", 0.2262, 0.5819, 0.8218], ["O", 0.4522, 0.8474, 0.7982], ["B", 0.2035, 0.4389, 0.9091], ["O", 0.6629, 0.3338, 0.9622], ["O", 0.1336, 0.8538, 0.9685], ["O", 0.0379, 0.5484, 0.9631], ["O", 0.3005, 0.6631, 0.6332], ["O", 0.3036, 0.6449, 0.9643], ["O", 0.6027, 0.7039, 0.8666], ["B", 0.2422, 0.5568, 0.7716], ["O", 0.0617, 0.1146, 0.8404], ["O", 0.4863, 0.2865, 0.7712], ["Dy", 0.3279, 0.8576, 0.6695], ["B", 0.6417, 0.8223, 0.7346], ["B", 0.4457, 0.0025, 0.8732], ["B", 0.3046, 0.366, 0.7007], ["B", 0.0035, 0.8503, 0.9564], ["O", 0.511, 0.9245, 0.6972], ["O", 0.6718, 0.8659, 0.9639], ["O", 0.8822, 0.5392, 0.7803], ["O", 0.9553, 0.6806, 0.8754], ["O", 0.187, 0.4272, 0.7575], ["O", 0.0345, 0.807, 0.6768], ["B", 0.8433, 0.4682, 0.8063], ["B", 0.4762, 0.2442, 0.8896], ["O", 0.5802, 0.6812, 0.7266], ["O", 0.3751, 0.665, 0.7623], ["O", 0.7255, 0.9378, 0.7164], ["O", 0.3417, 0.4725, 0.9228], ["O", 0.8732, 0.7053, 0.965], ["Dy", 0.582, 0.2281, 0.6732], ["B", 0.9447, 0.8823, 0.9032], ["O", 0.6467, 0.0736, 0.8152], ["O", 0.8028, 0.1286, 0.9636], ["O", 0.1412, 0.8281, 0.6326], ["O", 0.2298, 0.6866, 0.8406], ["B", 0.7473, 0.5112, 0.6937], ["O", 0.4594, 0.3588, 0.8809], ["B", 0.9216, 0.427, 0.708], ["O", 0.6684, 0.3334, 0.6334], ["B", 0.5657, 0.2845, 0.7484], ["O", 0.344, 0.0538, 0.6891], ["O", 0.0956, 0.9081, 0.7761], ["O", 0.4227, 0.125, 0.8723], ["B", 0.0091, 0.7737, 0.648], ["O", 0.738, 0.1351, 0.6899], ["O", 0.9716, 0.3338, 0.701], ["B", 0.7448, 0.2126, 0.8233], ["B", 0.5853, 0.6805, 0.647], ["Dy", 0.2553, 0.308, 0.85], ["O", 0.4751, 0.4943, 0.9642], ["O", 0.4136, 0.941, 0.8394], ["B", 0.3386, 0.4385, 0.9518], ["O", 0.1756, 0.8604, 0.82], ["O", 0.339, 0.8728, 0.8873], ["O", 0.8999, 0.4443, 0.878], ["O", 0.0199, 0.8456, 0.7274], ["B", 0.1621, 0.5886, 0.6486], ["B", 0.7203, 0.997, 0.9495], ["B", 0.1256, 0.9257, 0.7469], ["O", 0.71, 0.3738, 0.7457], ["O", 0.8499, 0.1512, 0.6322], ["B", 0.2881, 0.8657, 0.9144], ["O", 0.9564, 0.4983, 0.7343], ["B", 0.3735, 0.0483, 0.9526], ["B", 0.8505, 0.2991, 0.8738], ["O", 0.5044, 0.1917, 0.7249], ["O", 0.8774, 0.6976, 0.6343], ["O", 0.8246, 0.9231, 0.8533], ["O", 0.7116, 0.4946, 0.9221]]}, "structure_after_r2scan": {"lattice_angstrom": [[9.228, 5.328, 0.0], [-9.228, 5.328, 0.0], [0.0, 0.0, 45.837]], "sites_fractional": [["Si", 0.0049, 0.4985, 0.5975], ["Si", 0.164, 0.834, 0.5959], ["Si", 0.9971, 0.0015, 0.596], ["Si", 0.1712, 0.3311, 0.5974], ["Si", 0.3282, 0.6658, 0.5974], ["Si", 0.3326, 0.1708, 0.5975], ["Si", 0.5056, 0.5066, 0.5979], ["Si", 0.6646, 0.8282, 0.597], ["Si", 0.4998, 0.0018, 0.6005], ["Si", 0.6685, 0.3331, 0.5992], ["Si", 0.8417, 0.6697, 0.598], ["Si", 0.8349, 0.1623, 0.5973], ["C", 0.1657, 0.6681, 0.583], ["C", 0.3338, 0.0023, 0.5853], ["C", 0.1658, 0.1653, 0.5829], ["C", 0.335, 0.5017, 0.5845], ["C", 0.4981, 0.833, 0.5854], ["C", 0.5018, 0.3364, 0.5849], ["C", 0.673, 0.6668, 0.5837], ["C", 0.8291, 0.9957, 0.583], ["C", 0.668, 0.1653, 0.5853], ["C", 0.8371, 0.5003, 0.5852], ["C", 0.0007, 0.8367, 0.5832], ["C", 0.0025, 0.3309, 0.5845], ["Si", 0.1664, 0.6668, 0.5424], ["Si", 0.3337, 0.0006, 0.5434], ["Si", 0.1665, 0.1663, 0.5424], ["Si", 0.3336, 0.5002, 0.5431], ["Si", 0.4995, 0.8337, 0.5435], ["Si", 0.5004, 0.3342, 0.5434], ["Si", 0.6683, 0.6664, 0.5428], ["Si", 0.832, 0.9988, 0.5424], ["Si", 0.6666, 0.1659, 0.5437], ["Si", 0.8339, 0.5, 0.5435], ["Si", 0.9998, 0.8339, 0.5424], ["Si", 0.0004, 0.3327, 0.5431], ["C", 0.1667, 0.5, 0.5293], ["C", 0.3333, 0.8333, 0.5293], ["C", 0.1667, 1.0, 0.5293], ["C", 0.3333, 0.3333, 0.5293], ["C", 0.5, 0.6667, 0.5293], ["C", 0.5, 0.1667, 0.5293], ["C", 0.6667, 0.5, 0.5293], ["C", 0.8333, 0.8333, 0.5293], ["C", 0.6667, 1.0, 0.5293], ["C", 0.8333, 0.3333, 0.5293], ["C", 0.0, 0.6667, 0.5293], ["C", 0.0, 0.1667, 0.5293], ["Si", 0.1667, 0.5, 0.488], ["Si", 0.3333, 0.8333, 0.488], ["Si", 0.1667, 1.0, 0.488], ["Si", 0.3333, 0.3333, 0.488], ["Si", 0.5, 0.6667, 0.488], ["Si", 0.5, 0.1667, 0.488], ["Si", 0.6667, 0.5, 0.488], ["Si", 0.8333, 0.8333, 0.488], ["Si", 0.6667, 1.0, 0.488], ["Si", 0.8333, 0.3333, 0.488], ["Si", 0.0, 0.6667, 0.488], ["Si", 0.0, 0.1667, 0.488], ["C", 0.1667, 0.6667, 0.4742], ["C", 0.3333, 0.0, 0.4742], ["C", 0.1667, 0.1667, 0.4742], ["C", 0.3333, 0.5, 0.4742], ["C", 0.5, 0.8333, 0.4742], ["C", 0.5, 0.3333, 0.4742], ["C", 0.6667, 0.6667, 0.4742], ["C", 0.8333, 0.0, 0.4742], ["C", 0.6667, 0.1667, 0.4742], ["C", 0.8333, 0.5, 0.4742], ["C", 0.0, 0.8333, 0.4742], ["C", 0.0, 0.3333, 0.4742], ["Si", 0.1667, 0.6667, 0.4331], ["Si", 0.3333, 0.0, 0.4331], ["Si", 0.1667, 0.1667, 0.4331], ["Si", 0.3333, 0.5, 0.4331], ["Si", 0.5, 0.8333, 0.4331], ["Si", 0.5, 0.3333, 0.4331], ["Si", 0.6667, 0.6667, 0.4331], ["Si", 0.8333, 0.0, 0.4331], ["Si", 0.6667, 0.1667, 0.4331], ["Si", 0.8333, 0.5, 0.4331], ["Si", 0.0, 0.8333, 0.4331], ["Si", 0.0, 0.3333, 0.4331], ["C", 1.0, 0.5, 0.4195], ["C", 0.1667, 0.8333, 0.4195], ["C", 0.0, 0.0, 0.4195], ["C", 0.1667, 0.3333, 0.4195], ["C", 0.3333, 0.6667, 0.4195], ["C", 0.3333, 0.1667, 0.4195], ["C", 0.5, 0.5, 0.4195], ["C", 0.6667, 0.8333, 0.4195], ["C", 0.5, 1.0, 0.4195], ["C", 0.6667, 0.3333, 0.4195], ["C", 0.8333, 0.6667, 0.4195], ["C", 0.8333, 0.1667, 0.4195], ["Si", 1.0, 0.5, 0.3781], ["Si", 0.1667, 0.8333, 0.3781], ["Si", 0.0, 0.0, 0.3781], ["Si", 0.1667, 0.3333, 0.3781], ["Si", 0.3333, 0.6667, 0.3781], ["Si", 0.3333, 0.1667, 0.3781], ["Si", 0.5, 0.5, 0.3781], ["Si", 0.6667, 0.8333, 0.3781], ["Si", 0.5, 1.0, 0.3781], ["Si", 0.6667, 0.3333, 0.3781], ["Si", 0.8333, 0.6667, 0.3781], ["Si", 0.8333, 0.1667, 0.3781], ["C", 0.1667, 0.6667, 0.3644], ["C", 0.3333, 0.0, 0.3644], ["C", 0.1667, 0.1667, 0.3644], ["C", 0.3333, 0.5, 0.3644], ["C", 0.5, 0.8333, 0.3644], ["C", 0.5, 0.3333, 0.3644], ["C", 0.6667, 0.6667, 0.3644], ["C", 0.8333, 0.0, 0.3644], ["C", 0.6667, 0.1667, 0.3644], ["C", 0.8333, 0.5, 0.3644], ["C", 0.0, 0.8333, 0.3644], ["C", 0.0, 0.3333, 0.3644], ["H", 0.1667, 0.6667, 0.341], ["H", 0.3333, 0.0, 0.341], ["H", 0.1667, 0.1667, 0.341], ["H", 0.3333, 0.5, 0.341], ["H", 0.5, 0.8333, 0.341], ["H", 0.5, 0.3333, 0.341], ["H", 0.6667, 0.6667, 0.341], ["H", 0.8333, 0.0, 0.341], ["H", 0.6667, 0.1667, 0.341], ["H", 0.8333, 0.5, 0.341], ["H", 0.0, 0.8333, 0.341], ["H", 0.0, 0.3333, 0.341], ["Si", 0.0063, 0.5073, 0.9984], ["Si", 0.1593, 0.8356, 0.0026], ["Si", 0.9969, 0.9948, 0.0012], ["Si", 0.1716, 0.3324, 0.0003], ["Si", 0.3277, 0.664, 0.9998], ["Si", 0.334, 0.1622, 0.0004], ["Si", 0.4967, 0.4987, 0.0004], ["Si", 0.6673, 0.8358, 0.0005], ["Si", 0.4918, 0.9983, 0.0007], ["Si", 0.6671, 0.3327, 0.9986], ["Si", 0.8386, 0.6707, 0.9998], ["Si", 0.8277, 0.1584, 0.9994], ["C", 0.1668, 0.6696, 0.0143], ["C", 0.3299, 0.9983, 0.0157], ["C", 0.1666, 0.1642, 0.0132], ["C", 0.3331, 0.5009, 0.0146], ["C", 0.4971, 0.8319, 0.0127], ["C", 0.5006, 0.3335, 0.0128], ["C", 0.6661, 0.6659, 0.012], ["C", 0.8333, 0.9994, 0.0148], ["C", 0.6644, 0.1656, 0.0129], ["C", 0.8344, 0.4995, 0.012], ["C", 0.995, 0.8319, 0.0169], ["C", 0.9995, 0.3322, 0.0105], ["Si", 0.1667, 0.6673, 0.0551], ["Si", 0.3325, 0.9996, 0.0557], ["Si", 0.1667, 0.1658, 0.0547], ["Si", 0.3334, 0.5003, 0.0552], ["Si", 0.4989, 0.8329, 0.0545], ["Si", 0.5002, 0.3332, 0.0546], ["Si", 0.6669, 0.6666, 0.0544], ["Si", 0.8335, 0.9998, 0.0553], ["Si", 0.6662, 0.1665, 0.0545], ["Si", 0.8339, 0.5001, 0.0541], ["Si", 0.9988, 0.8329, 0.0562], ["Si", 0.9997, 0.333, 0.0539], ["C", 0.1667, 0.5, 0.0685], ["C", 0.3333, 0.8333, 0.0685], ["C", 0.1667, 1.0, 0.0685], ["C", 0.3333, 0.3333, 0.0685], ["C", 0.5, 0.6667, 0.0685], ["C", 0.5, 0.1667, 0.0685], ["C", 0.6667, 0.5, 0.0685], ["C", 0.8333, 0.8333, 0.0685], ["C", 0.6667, 1.0, 0.0685], ["C", 0.8333, 0.3333, 0.0685], ["C", 0.0, 0.6667, 0.0685], ["C", 0.0, 0.1667, 0.0685], ["Si", 0.1667, 0.5, 0.1099], ["Si", 0.3333, 0.8333, 0.1099], ["Si", 0.1667, 1.0, 0.1099], ["Si", 0.3333, 0.3333, 0.1099], ["Si", 0.5, 0.6667, 0.1099], ["Si", 0.5, 0.1667, 0.1099], ["Si", 0.6667, 0.5, 0.1099], ["Si", 0.8333, 0.8333, 0.1099], ["Si", 0.6667, 1.0, 0.1099], ["Si", 0.8333, 0.3333, 0.1099], ["Si", 0.0, 0.6667, 0.1099], ["Si", 0.0, 0.1667, 0.1099], ["C", 0.1667, 0.6667, 0.1236], ["C", 0.3333, 0.0, 0.1236], ["C", 0.1667, 0.1667, 0.1236], ["C", 0.3333, 0.5, 0.1236], ["C", 0.5, 0.8333, 0.1236], ["C", 0.5, 0.3333, 0.1236], ["C", 0.6667, 0.6667, 0.1236], ["C", 0.8333, 0.0, 0.1236], ["C", 0.6667, 0.1667, 0.1236], ["C", 0.8333, 0.5, 0.1236], ["C", 0.0, 0.8333, 0.1236], ["C", 0.0, 0.3333, 0.1236], ["Si", 0.1667, 0.6667, 0.1648], ["Si", 0.3333, 0.0, 0.1648], ["Si", 0.1667, 0.1667, 0.1648], ["Si", 0.3333, 0.5, 0.1648], ["Si", 0.5, 0.8333, 0.1648], ["Si", 0.5, 0.3333, 0.1648], ["Si", 0.6667, 0.6667, 0.1648], ["Si", 0.8333, 0.0, 0.1648], ["Si", 0.6667, 0.1667, 0.1648], ["Si", 0.8333, 0.5, 0.1648], ["Si", 0.0, 0.8333, 0.1648], ["Si", 0.0, 0.3333, 0.1648], ["C", 1.0, 0.5, 0.1784], ["C", 0.1667, 0.8333, 0.1784], ["C", 0.0, 0.0, 0.1784], ["C", 0.1667, 0.3333, 0.1784], ["C", 0.3333, 0.6667, 0.1784], ["C", 0.3333, 0.1667, 0.1784], ["C", 0.5, 0.5, 0.1784], ["C", 0.6667, 0.8333, 0.1784], ["C", 0.5, 1.0, 0.1784], ["C", 0.6667, 0.3333, 0.1784], ["C", 0.8333, 0.6667, 0.1784], ["C", 0.8333, 0.1667, 0.1784], ["Si", 1.0, 0.5, 0.2197], ["Si", 0.1667, 0.8333, 0.2197], ["Si", 0.0, 0.0, 0.2197], ["Si", 0.1667, 0.3333, 0.2197], ["Si", 0.3333, 0.6667, 0.2197], ["Si", 0.3333, 0.1667, 0.2197], ["Si", 0.5, 0.5, 0.2197], ["Si", 0.6667, 0.8333, 0.2197], ["Si", 0.5, 1.0, 0.2197], ["Si", 0.6667, 0.3333, 0.2197], ["Si", 0.8333, 0.6667, 0.2197], ["Si", 0.8333, 0.1667, 0.2197], ["C", 0.1667, 0.6667, 0.2335], ["C", 0.3333, 0.0, 0.2335], ["C", 0.1667, 0.1667, 0.2335], ["C", 0.3333, 0.5, 0.2335], ["C", 0.5, 0.8333, 0.2335], ["C", 0.5, 0.3333, 0.2335], ["C", 0.6667, 0.6667, 0.2335], ["C", 0.8333, 0.0, 0.2335], ["C", 0.6667, 0.1667, 0.2335], ["C", 0.8333, 0.5, 0.2335], ["C", 0.0, 0.8333, 0.2335], ["C", 0.0, 0.3333, 0.2335], ["H", 0.1667, 0.6667, 0.2568], ["H", 0.3333, 0.0, 0.2568], ["H", 0.1667, 0.1667, 0.2568], ["H", 0.3333, 0.5, 0.2568], ["H", 0.5, 0.8333, 0.2568], ["H", 0.5, 0.3333, 0.2568], ["H", 0.6667, 0.6667, 0.2568], ["H", 0.8333, 0.0, 0.2568], ["H", 0.6667, 0.1667, 0.2568], ["H", 0.8333, 0.5, 0.2568], ["H", 0.0, 0.8333, 0.2568], ["H", 0.0, 0.3333, 0.2568], ["O", 0.1657, 0.6174, 0.6762], ["O", 0.3002, 0.2231, 0.7766], ["O", 0.3314, 0.0448, 0.8012], ["B", 0.3817, 0.1614, 0.7827], ["O", 0.6176, 0.0387, 0.8791], ["B", 0.6445, 0.3436, 0.934], ["O", 0.1249, 0.3049, 0.8934], ["O", 0.8772, 0.2217, 0.8517], ["B", 0.3851, 0.0652, 0.7186], ["O", 0.2008, 0.7289, 0.9285], ["B", 0.8808, 0.4341, 0.7549], ["O", 0.3486, 0.1469, 0.9649], ["O", 0.8358, 0.6301, 0.706], ["O", 0.2987, 0.4463, 0.8447], ["O", 0.795, 0.2891, 0.8096], ["O", 0.5638, 0.2238, 0.917], ["O", 0.9854, 0.0107, 0.6319], ["B", 0.1835, 0.6045, 0.9456], ["O", 0.293, 0.9885, 0.7408], ["B", 0.5216, 0.6075, 0.7], ["B", 0.7094, 0.0728, 0.9017], ["B", 0.2214, 0.9053, 0.799], ["B", 0.5598, 0.9259, 0.8239], ["B", 0.97, 0.7465, 0.7036], ["O", 0.6156, 0.4167, 0.6911], ["O", 0.8316, 0.2064, 0.9027], ["O", 0.9264, 0.5274, 0.8315], ["Dy", 0.5617, 0.5482, 0.9023], ["B", 0.6438, 0.9635, 0.7023], ["B", 0.5513, 0.7367, 0.787], ["O", 0.1894, 0.3194, 0.6331], ["Dy", 0.9506, 0.5971, 0.9208], ["O", 0.4871, 0.0026, 0.6359], ["O", 0.6025, 0.6859, 0.6767], ["O", 0.8324, 0.414, 0.6894], ["B", 0.3029, 0.7865, 0.8361], ["O", 0.9872, 0.9666, 0.966], ["O", 0.2093, 0.3426, 0.9651], ["O", 0.9363, 0.0917, 0.6757], ["O", 0.6849, 0.9715, 0.9224], ["O", 0.3143, 0.9866, 0.926], ["B", 0.9233, 0.0797, 0.6463], ["O", 0.0347, 0.502, 0.6327], ["O", 0.1323, 0.4905, 0.9238], ["O", 0.3227, 0.189, 0.6332], ["O", 0.8007, 0.7776, 0.8957], ["O", 0.2629, 0.2553, 0.677], ["B", 0.2593, 0.2576, 0.6477], ["B", 0.942, 0.5454, 0.8609], ["O", 0.655, 0.8035, 0.6326], ["O", 0.3872, 0.4905, 0.6963], ["B", 0.9789, 0.9731, 0.8525], ["O", 0.3091, 0.2764, 0.7264], ["O", 0.5199, 0.5398, 0.6334], ["B", 0.8822, 0.1696, 0.6891], ["O", 0.0084, 0.839, 0.9243], ["O", 0.4613, 0.9971, 0.9654], ["O", 0.0282, 0.9785, 0.8821], ["B", 0.7493, 0.7679, 0.8662], ["O", 0.6562, 0.8219, 0.7675], ["O", 0.2379, 0.5332, 0.8026], ["B", 0.2926, 0.3066, 0.7545], ["B", 0.2725, 0.5435, 0.8321], ["O", 0.5167, 0.8007, 0.8092], ["B", 0.1869, 0.4125, 0.9119], ["O", 0.6702, 0.3308, 0.9628], ["O", 0.1347, 0.853, 0.9683], ["O", 0.0373, 0.5433, 0.9632], ["O", 0.2989, 0.6588, 0.6333], ["O", 0.3039, 0.6383, 0.9643], ["O", 0.6157, 0.6585, 0.8621], ["B", 0.3194, 0.5086, 0.7832], ["O", 0.0723, 0.073, 0.8347], ["O", 0.5263, 0.2301, 0.7754], ["Dy", 0.3257, 0.8485, 0.6687], ["B", 0.6477, 0.7969, 0.7379], ["B", 0.4691, 0.9864, 0.8748], ["B", 0.3211, 0.3455, 0.7001], ["B", 0.0042, 0.8477, 0.9563], ["O", 0.504, 0.8919, 0.6961], ["O", 0.6742, 0.8559, 0.965], ["O", 0.9214, 0.4985, 0.7813], ["O", 0.9742, 0.666, 0.8753], ["O", 0.2559, 0.4074, 0.7617], ["O", 0.0357, 0.7964, 0.6766], ["B", 0.8817, 0.4375, 0.8083], ["B", 0.4851, 0.2158, 0.8919], ["O", 0.57, 0.6598, 0.7275], ["O", 0.4691, 0.5904, 0.7833], ["O", 0.7144, 0.9192, 0.7208], ["O", 0.3351, 0.4588, 0.9223], ["O", 0.8749, 0.6996, 0.9646], ["Dy", 0.5938, 0.2133, 0.6729], ["B", 0.9478, 0.8689, 0.9011], ["O", 0.6881, 0.0456, 0.8216], ["O", 0.8014, 0.1198, 0.9642], ["O", 0.1406, 0.8229, 0.6323], ["O", 0.2759, 0.6583, 0.8472], ["B", 0.7566, 0.4913, 0.6954], ["O", 0.4511, 0.3219, 0.8863], ["B", 0.9335, 0.4056, 0.7066], ["O", 0.6683, 0.3292, 0.6336], ["B", 0.5992, 0.2405, 0.7508], ["O", 0.3602, 0.0493, 0.6898], ["O", 0.1245, 0.8537, 0.7763], ["O", 0.4367, 0.1029, 0.8729], ["B", 0.0084, 0.7674, 0.6476], ["O", 0.7317, 0.1074, 0.6912], ["O", 0.972, 0.3043, 0.6992], ["B", 0.7856, 0.1866, 0.8284], ["B", 0.5906, 0.6725, 0.6475], ["Dy", 0.2313, 0.2408, 0.8625], ["O", 0.4741, 0.49, 0.9638], ["O", 0.4451, 0.9148, 0.8418], ["B", 0.3376, 0.4323, 0.9517], ["O", 0.2092, 0.8052, 0.8195], ["O", 0.3689, 0.8617, 0.8909], ["O", 0.916, 0.4294, 0.8802], ["O", 0.043, 0.8205, 0.7278], ["B", 0.1602, 0.581, 0.6486], ["B", 0.7248, 0.9863, 0.9508], ["B", 0.1512, 0.8871, 0.7475], ["O", 0.7443, 0.3247, 0.7477], ["O", 0.8529, 0.1437, 0.6327], ["B", 0.2978, 0.8584, 0.9154], ["O", 0.9799, 0.4789, 0.7326], ["B", 0.3715, 0.0416, 0.9523], ["B", 0.881, 0.2866, 0.8778], ["O", 0.5294, 0.1634, 0.7259], ["O", 0.8767, 0.6929, 0.6341], ["O", 0.8385, 0.8669, 0.8462], ["O", 0.7062, 0.4777, 0.9212]]}, "definitions": "The barrier for holes is the channel's valence edge less the insulator's, and that for electrons is the insulator's conduction edge less the channel's. By our own rule, the glass's valence edge passes over one filled level for every 20 anions, which in oxides usually puts it 0.2 to 0.7 eV under the highest, and with nitrogen can put it further. Its conduction edge passes over up to as many empty levels that are spread over fewer than ten atoms.", "run_times": ["r²SCAN and HSE06 on the channel's crystal in our DFT code (8 atoms): 8 s on 16 vCPUs (Intel Xeon).", "melt, quench and vibrations of the glass with PET-MAD, 6 runs (125 atoms): 2,662 to 3,366 s each on 4 vCPUs (AMD EPYC).", "r²SCAN relaxation of the glass in our DFT code, 6 runs (125 atoms): 590 to 1,026 s each on 16 vCPUs (Intel Xeon).", "levels of the glass in our DFT code, once with HSE06 and twice with dielectric-dependent PBE0, 6 runs (125 atoms): 305 to 611 s each on 16 vCPUs (Intel Xeon).", "melt and quench of the insulator on the channel with PET-MAD, 10 runs (300 atoms): 1,285 to 2,053 s each on 16 vCPUs (AMD EPYC).", "r²SCAN relaxation of the stack in our DFT code, 10 runs (396 atoms): 357 to 697 s each on 16 vCPUs (Intel Xeon)."]}